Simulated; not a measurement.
{"formula": "CsLiF2", "space_group": "C2/c", "property": "spin–orbit splittings at the band edges", "method": {"name": "r²SCAN with spin–orbit coupling", "program": "dft", "known_error": "In our tests on 11 semiconductors with no atom heavier than tellurium, r²SCAN's split-off energies were typically 5% under the measured ones (in Carrier and Wei, arXiv:cond-mat/0403409), while its gaps are usually too narrow, and its spin splittings have had only one test against measurement (Sakano et al., arXiv:1205.3005)."}, "notes": ["The bands, and so the gap, were made self-consistent with spin–orbit coupling, with no atom moved.", "The crystal has an inversion, which with time reversal keeps every level twofold, so no band's spins are split.", "Coordinates of k are in the reciprocal axes of the conventional cell.", "The remaining notes are on the crystal's structure and ground state.", "The gap of a halide in r²SCAN is typically 25 to 35% too narrow, by our tests."], "structure": {"cell": {"a": 5.999, "b": 11.65, "c": 8.116, "beta": 93.58}, "sites": [["Cs", "8f", 0.239, 0.0919, 0.4305], ["Li", "8f", 0.2466, 0.2005, 0.8613], ["F", "4e", 0, 0.3219, 0.25], ["F", "4e", 0, 0.8637, 0.25], ["F", "8f", 0.2264, 0.356, 0.9231]], "relaxed_in": "r²SCAN", "starting_structure": "a measured one from the Crystallography Open Database"}, "values": {"r²SCAN_gap_without_the_coupling_eV": 7.4, "r²SCAN_gap_with_the_coupling_eV": 7.39, "valence_top_at": "near k = (0.15, 0.98, 0.04)", "conduction_bottom_at": "Γ", "valence_spin_splitting_meV": 0, "valence_spin_splitting_coefficient_α_eV_Å": 0, "conduction_spin_splitting_meV": 0, "conduction_spin_splitting_coefficient_α_eV_Å": 0}, "ground_state": {"method": "r²SCAN", "program": "dft", "energy_above_hull_meV_per_atom": 0, "magnetic_order": "none"}, "notes_on_the_results": {"notes": ["Without the coupling, neither edge is a threefold level that lies clear of the other bands, so no split-off energy is given."]}, "run_times": {"this_property": ["r²SCAN+SOC single point with band energies (16 atoms, 45 k-points, with a search for the band edges over many further k-points): 12 s on 16 vCPUs (AMD EPYC)."]}}